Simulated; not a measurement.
{"step": "SiClOC(CH3)(CHC(CH3)(O))* → SiOC(CH3)(CHC(CH3)(O))* + Cl*", "face": "ScSi(010)", "about": "Part of a network of reactions for the thermal atomic layer deposition of ScSi on itself. The slab was cut from the crystal at rev-vdW-DF2's lattice (a = 3.975, b = 9.870, c = 3.658 Å), and is 7.6 Å thick, with its lowest 50% of atoms held and Sc and Si outermost. In rev-vdW-DF2 it had the lowest surface energy of 26 endings of 9 low-index faces that aren't polar, each in its smallest cell, at chemical potentials midway between those of the film's equilibria with its two neighbouring solids. In rev-vdW-DF2's tests of this slab with Cl, CO and an adatom, a finer k-mesh than the energies' moved an energy of adsorption by up to 0.01 eV (0.6%), a wider cell (where the site was the same) by 0.007 eV (0.3%), and more held layers by 0.02 eV (1.1%), where the percentages are of those energies' mean size. Its low work function can bring the program's warning of density in the vacuum, but 7.5 Å more vacuum moved the energies of HN(CH₃)₂, CH₃ and Br by at most 0.001 eV (0.1% of their binding).", "method": "Plane-wave PAW DFT in our DFT code. rev-vdW-DF2 made the structures and vibrations, from starts that learned potentials proposed, and r²SCAN+rVV10, optB88-vdW and RPBE are single points on those structures. optB88-vdW is close kin to rev-vdW-DF2, so their agreement shows little, and RPBE has no dispersion, so it binds large fragments too weakly. A star marks what is adsorbed. Each fragment is alone in its cell on a clean face, where a film that grows is crowded and rough. Energies are electronic, with no zero-point energy unless they say so. The slab is Sc32Si32, with its lowest 32 atoms held, in a cell of 1.16 nm² by 25 Å, with a dipole correction. Its k-mesh is 2×2 shifted for structures and 3×3 for energies, which are extrapolated from a Gaussian smearing of 0.2 eV. Each energy had a search for lower electronic states. rev-vdW-DF2's also tested for a magnet, and the other methods have spin only where it found one. Wavenumbers are with the slab held still, so by the reduced mass the stretch of a bond to one of its atoms is too low, by up to about half where that atom is much the lighter. Reactants and products are each at their lowest found, and apart, from runs that aren't among those timed here. Atoms count as bonded within 1.22 times the sum of their covalent radii plus 0.1 Å, and hollows of different stacking aren't told apart.", "search": "The learned potential PET-MAD began 18 scans and 40 guesses with the bonds half made, and refined the lowest, which it also tried at 24 other places. Another learned potential climbed from 32 copies of the lowest tops. DFT tried 3 of the lowest paths, and a lower one may exist. Moves between sites and conformers are taken to be faster than the step. One calculator jumped between all these structures, which is the likely cause of any warning on its trajectory's energy.", "known_errors": ["Against 15 barriers of small molecules on Ru, Rh, Ir and NiAl, derived from measurements (three are those of functionals that match molecular beams, one of them RPBE), the mean absolute error was 0.41 eV (46% of the mean size) in rev-vdW-DF2, 0.50 (55%) in r²SCAN+rVV10, 0.35 (39%) in optB88-vdW and 0.16 (18%) in RPBE. On average rev-vdW-DF2 put the 7 from the gas 0.56 eV (77%) too low, the 5 splittings on the surface 0.29 eV (31%) too low and the 3 recombinations 0.28 eV (22%) too high. In rev-vdW-DF2, 29 differences between them of over 0.2 eV (0.87 on average) were 58% off, and 86% had the right sign. So rev-vdW-DF2 missed our pass mark (0.2 eV and 25%, with differences under 50% off and 85% right in sign). RPBE met it. Trends between faces are barely tested. No measured case had a halogen, a precursor or a large ligand, or was on Mo or a silicide.", "A random 162 steps were searched again on PET-MAD alone, about three times as hard and from another seed. In rev-vdW-DF2 its top was over 0.1 eV lower (about 14% of a typical barrier) in 24, and that much higher in 11. Only 10 of the lower ones were converged saddles that lead to the products, and those were at most 0.5 eV lower.", "As a test of the program alone, VASP made r²SCAN+rVV10 single points on the same structures for 1099 steps of smaller fragments without spin. Its barriers differed from our DFT code's by a mean 0.004 eV (0.6% of their mean size), and by at most 0.03."], "outcome": "The top is a saddle that was converged on DFT's forces, with a negative curvature along its mode. DFT relaxations from its two sides gave the structures before and after it. Those could stop at 0.05 eV/Å, so either may be a shelf and no true minimum.", "top_above_the_reactants_eV": {"rev-vdW-DF2": 0.05, "r²SCAN+rVV10": 0.06, "optB88-vdW": 0.02, "RPBE": -0.03, "range": "0.09 eV, of values near zero (0.04 eV without RPBE)"}, "reaction_energy_eV": {"rev-vdW-DF2": -0.84, "r²SCAN+rVV10": -0.92, "optB88-vdW": -0.86, "RPBE": -0.99, "range": "0.15 eV, 17% of their mean size (0.08 eV without RPBE)", "signs": "agree"}, "rates": {"about": "By transition-state theory, at kT/h over the highest in free energy of the top and the two sides, with no tunnelling, diffusion or count of equivalent paths. Where two fragments meet, a constant is per site, and is to be multiplied by both coverages. The adsorbate's atoms vibrate harmonically on a rigid slab, with imaginary modes and those under 50 cm⁻¹ raised to that, which understates the entropy of what is loosely bound.", "°C": [200, 300, 400], "forward": {"rev-vdW-DF2_zero_point_change_to_the_top_eV": -0.02, "rev-vdW-DF2_prefactor_over_the_top_at_300_°C_per_s": "7.1e+12", "log10_rate_constant_per_s": {"rev-vdW-DF2": [12.5, 12.6, 12.6], "r²SCAN+rVV10": [12.4, 12.5, 12.6], "optB88-vdW": [12.8, 12.8, 12.8], "RPBE": [13.0, 13.1, 13.1], "range": [0.6, 0.6, 0.5], "range_without_RPBE": [0.4, 0.3, 0.2]}}, "backward": {"rev-vdW-DF2_zero_point_change_to_the_top_eV": 0.0, "rev-vdW-DF2_prefactor_over_the_top_at_300_°C_per_s": "4.4e+12", "log10_rate_constant_per_s": {"rev-vdW-DF2": [3.2, 4.9, 6.0], "r²SCAN+rVV10": [2.2, 4.1, 5.3], "optB88-vdW": [3.3, 4.9, 6.1], "RPBE": [2.1, 4.0, 5.4], "range": [1.2, 0.9, 0.8], "range_without_RPBE": [1.1, 0.8, 0.8]}}}, "in_rev-vdW-DF2": {"apart": {"SiClOC(CH3)(CHC(CH3)(O))*": "C to 1 Sc (×3); O to 1 Sc (×2); C to 2 Sc; Si to 3 Sc and 1 Si; Cl to 1 Sc", "SiOC(CH3)(CHC(CH3)(O))*": "O to 1 Sc (×2); C to 1 Sc; C to 2 Sc; Si to 3 Sc and 1 Si", "Cl*": "Cl to 2 Sc"}, "along_the_path": {"before": {"eV_against_the_top_on_the_structures_mesh": -0.04, "parting_Si15–Cl16_Å": 2.38, "bonded": "O to 1 Sc (×2); C to 1 Sc (×2); C to 2 Sc; Si to 3 Sc and 1 Si; Cl to 1 Sc"}, "top": {"eV_against_the_top_on_the_structures_mesh": 0.0, "parting_Si15–Cl16_Å": 2.78, "bonded": "O to 1 Sc (×2); C to 1 Sc (×2); C to 2 Sc; Si to 3 Sc and 1 Si; Cl to 1 Sc"}, "after": {"eV_against_the_top_on_the_structures_mesh": -0.74, "parting_Si15–Cl16_Å": 4.22, "bonded": "O to 1 Sc (×2); C to 1 Sc (×2); C to 2 Sc; Si to 3 Sc and 1 Si; Cl to 2 Sc"}}, "at_the_top": {"bonds_to_the_slab_Å": {"O6–Sc(s)": [2.03], "C7–Sc(s)": [2.42], "C9–Sc(s)": [2.36, 2.57], "C10–Sc(s)": [2.74], "O14–Sc(s)": [2.54], "Si15–Si(s)": [2.42], "Si15–Sc(s)": [2.61, 3.03, 3.23], "Cl16–Sc(s)": [2.46]}, "own_bonds_Å": {"C1–C5": 1.51, "C5–O6": 1.33, "C5–C7": 1.39, "C7–C9": 1.48, "C9–C10": 1.52, "C9–O14": 1.48, "O14–Si15": 1.68}, "bader_charge_e": -2.09, "bader_charges_e": {"C1": 0.02, "C5": 0.61, "O6": -1.22, "C7": -0.22, "C9": 0.04, "C10": -0.01, "O14": -1.34, "Si15": 0.67, "Cl16": -0.7}, "work_function_eV": {"clean": 2.93, "with_it": 3.77}, "d_band_centre_of_the_bonded_atoms_when_clean_eV": 1.38, "largest_move_of_a_slab_atom_Å": 0.36, "wavenumbers_cm-1": "67i 63 70 84 118 129 145 176 189 210 215 240 245 274 293 317 354 387 452 471 546 602 694 740 824 881 945 984 997 1001 1054 1155 1166 1313 1340 1347 1383 1410 1420 1469 1492 2737 2919 2935 2972 3013 3019 3044", "structure_Å": "C1 0.00 0.00 3.25; H2 0.96 -0.44 3.54; H3 -0.51 0.34 4.16; H4 0.17 0.89 2.62; C5 -0.89 -0.98 2.53; O6 -2.01 -0.45 2.05; C7 -0.54 -2.33 2.50; H8 0.40 -2.59 2.99; C9 -1.36 -3.47 2.03; C10 -2.78 -3.47 2.58; H11 -3.47 -4.20 2.09; H12 -3.23 -2.47 2.49; H13 -2.75 -3.76 3.64; O14 -0.82 -4.78 2.44; Si15 0.33 -5.77 1.71; Cl16 2.72 -4.65 2.61; Sc(s) -2.66 0.27 0.27; Sc(s) 0.01 -2.37 0.15; Sc(s) -2.17 -4.84 0.28; Si(s) 0.41 -5.00 -0.58; Sc(s) 3.08 -4.99 0.20; Sc(s) 0.64 -7.75 0.04"}}, "notes": ["In RPBE the top lies below the reactants or the products, so the barrier is only the rise to the higher of those."], "run_times": ["a search for a fragment's poses with the learned potential PET-MAD (80 atoms): 809 s on 16 vCPUs (AMD EPYC).", "a search for a step's saddles with the learned potential PET-MAD (80 atoms): 585 s on 16 vCPUs (AMD EPYC).", "rev-vdW-DF2 search for a saddle and its ends in our DFT code, with the learned potential PET-MAD choosing the steps, 2 runs (80 atoms): 456 to 2,016 s each on 16 vCPUs (Intel Xeon).", "rev-vdW-DF2 relaxation of a slab in our DFT code (64 atoms): 66 s on 16 vCPUs (Intel Xeon).", "rev-vdW-DF2 single point on a slab in our DFT code, with a search for lower electronic states, 3 runs (64 to 80 atoms): 26 to 291 s each on 16 vCPUs (AMD EPYC, Intel Xeon).", "r²SCAN+rVV10 single point on a slab in our DFT code, with a search for lower electronic states, 2 runs (64 to 80 atoms): 99 to 172 s each on 16 vCPUs (AMD EPYC).", "optB88-vdW single point on a slab in our DFT code, with a search for lower electronic states, 2 runs (64 to 80 atoms): 34 to 38 s each on 16 vCPUs (AMD EPYC).", "RPBE single point on a slab in our DFT code, with a search for lower electronic states, 2 runs (64 to 80 atoms): 43 to 48 s each on 16 vCPUs (AMD EPYC, Intel Xeon).", "searches for saddles and their ends with a learned potential, and not DFT (80 atoms): 11 s on one shared H100.", "rev-vdW-DF2 force constants of an adsorbate by finite differences in our DFT code, 3 runs (80 atoms): 497 to 931 s each on 16 vCPUs (AMD EPYC, Intel Xeon)."]}